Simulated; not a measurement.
{"material": "amorphous Ho₀.₉Zr₀.₁O₁.₅₅ on 4H-SiC", "family": "amorphous insulators on GaN and silicon carbide", "design": {"channel": "4H-SiC", "host": "Ho", "guest": "Zr", "share": 0.1, "nitrogen": 0}, "what": "one cell of amorphous Ho₀.₉Zr₀.₁O₁.₅₅", "formula": "Ho34Zr4O59", "method": "Quenched from the melt with the learned potential PET-MAD, which also gave the vibrations, and relaxed with its cell in r²SCAN (our DFT code). The gap with vibrations is from one snapshot, so its difference from the gap at rest is noisy. A gap is at Γ. It passes over one filled level for every 20 anions, and up to as many empty ones that are spread over fewer than ten atoms. The optical permittivity is from r²SCAN in VASP.", "check_against_measurements": {"summary": "Barriers for holes were compared with 18 photoemission values from three groups, mostly of simple oxides on GaN. A change of insulator within one group's values was 0.63 eV off, against 1.03 eV for predicting no change, but among the metal oxides alone it was hardly better than predicting no change. Barriers for electrons failed the same check (1.6 eV off, no better than no change), and oxynitrides, the interface's own dipole and the other properties are unchecked.", "properties": {"barrier for holes": {"bar": "missed, with an error in a change of 0.63 eV, where 0.5 was allowed and predicting no change gives 1.03", "least_change_taken_as_resolved": "0.65 eV"}}, "failed": {"barrier for electrons": "an error in a change of 1.63 eV, against a bar of 0.50 and 1.60 for predicting no change"}}, "known_limit": "Against 12 measured cases on GaN and SiC, ten of this method's conduction edges were within about 0.8 eV, as often high as low. MgO's was about 3 eV too low, and that of an oxide of Al and Ti 1.5 eV too high. So a change in the barrier for electrons between insulators was no better than predicting none. Where our DFT code holds a lanthanide's 4f shell in the core, it uses pslibrary's PAW files with an added f projector. That projector was set by agreement with VASP, so a repeat in VASP isn't wholly independent.", "caveats": ["The learned potential treated Ho as Y. DFT has Ho with its 4f shell in the core, so the edges leave out any 4f levels.", "By our own rule, a cell is partly crystallised if its cations' strongest Bragg peak is over half a perfect crystal's. Glassy ones have 0.15 to 0.4 of it, and some lie between.", "The hybrid's gaps of these glasses can miss those of real films by about 2 eV either way. Silica's is 9.9 eV against a measured 8.9 (Afanas'ev and Stesmans, 2000), and MgO's barriers on GaN are 2.3 eV for holes and 0.1 for electrons, against a measured 1.2 and 2.8 (Supardan and colleagues, 2019)."], "quench_ps": 13.8, "partly_crystallised": false, "density_g_cm3": 7.982, "optical_permittivity_zz": 3.799, "gap_ev": {"r2scan": 3.911, "hse06": 4.91, "dielectric_dependent_pbe0": 5.762, "dielectric_dependent_pbe0_with_vibrations": 5.659}, "cations": {"Ho": {"anions_around": 6.265, "median_bond_angstrom": 2.27}, "Zr": {"anions_around": 6.0, "median_bond_angstrom": 2.103}}, "largest_force_left_ev_angstrom": 0.036, "structure_from_learned_potential": {"lattice_angstrom": [[11.386, 0.0, 0.0], [0.0, 11.386, 0.0], [0.0, 0.0, 11.386]], "sites_fractional": [["O", 0.5653, 0.6059, 0.0869], ["Ho", 0.8523, 0.0012, 0.9728], ["Ho", 0.9041, 0.534, 0.9345], ["Ho", 0.448, 0.9808, 0.1058], ["O", 0.6322, 0.5679, 0.5842], ["O", 0.4055, 0.4688, 0.802], ["O", 0.0221, 0.1173, 0.1287], ["Ho", 0.1551, 0.0306, 0.0014], ["O", 0.153, 0.4336, 0.7028], ["Ho", 0.2241, 0.5269, 0.8575], ["O", 0.5383, 0.9406, 0.6879], ["Zr", 0.6122, 0.2176, 0.0846], ["Ho", 0.6874, 0.2047, 0.3617], ["O", 0.7877, 0.4032, 0.0242], ["O", 0.0555, 0.4117, 0.9302], ["O", 0.3356, 0.8071, 0.3702], ["O", 0.3438, 0.2567, 0.4259], ["Ho", 0.5806, 0.5117, 0.9094], ["O", 0.5747, 0.3156, 0.9305], ["O", 0.0188, 0.8904, 0.0332], ["O", 0.5902, 0.7877, 0.3977], ["Ho", 0.2137, 0.6474, 0.4194], ["O", 0.9444, 0.6387, 0.7773], ["Ho", 0.2452, 0.9746, 0.3538], ["O", 0.7698, 0.1666, 0.0428], ["Ho", 0.9409, 0.4214, 0.3504], ["Ho", 0.1689, 0.5315, 0.1449], ["O", 0.3215, 0.0173, 0.5346], ["O", 0.7818, 0.7886, 0.5896], ["Ho", 0.4439, 0.4144, 0.3616], ["O", 0.5871, 0.552, 0.3322], ["O", 0.3387, 0.4949, 0.5066], ["O", 0.3807, 0.7423, 0.6277], ["O", 0.0954, 0.4815, 0.4538], ["Ho", 0.9417, 0.2864, 0.0739], ["Ho", 0.3705, 0.2954, 0.9049], ["Zr", 0.062, 0.2893, 0.8013], ["O", 0.9037, 0.0093, 0.6091], ["O", 0.8138, 0.3114, 0.4637], ["Ho", 0.4528, 0.5689, 0.6413], ["O", 0.3242, 0.9772, 0.866], ["O", 0.7993, 0.8537, 0.8454], ["O", 0.1118, 0.1998, 0.6473], ["Ho", 0.1965, 0.3365, 0.522], ["Ho", 0.0461, 0.7882, 0.8702], ["Ho", 0.5113, 0.059, 0.8356], ["Ho", 0.9557, 0.7582, 0.1796], ["O", 0.7203, 0.2217, 0.6562], ["O", 0.8567, 0.2648, 0.2484], ["Ho", 0.9198, 0.1924, 0.5773], ["O", 0.5503, 0.6746, 0.8058], ["O", 0.7438, 0.6298, 0.9348], ["O", 0.5775, 0.0509, 0.4459], ["O", 0.5201, 0.8958, 0.9448], ["O", 0.0595, 0.9738, 0.3666], ["Ho", 0.7332, 0.6582, 0.4301], ["Ho", 0.228, 0.0592, 0.7195], ["Zr", 0.9706, 0.1228, 0.2988], ["O", 0.786, 0.8779, 0.1124], ["O", 0.5754, 0.3299, 0.4912], ["O", 0.5923, 0.3275, 0.224], ["O", 0.5503, 0.8378, 0.1722], ["O", 0.0919, 0.9645, 0.8195], ["Ho", 0.7597, 0.2647, 0.8401], ["Ho", 0.0108, 0.5526, 0.6179], ["Ho", 0.6928, 0.4925, 0.1771], ["Zr", 0.7196, 0.3993, 0.591], ["O", 0.8372, 0.5719, 0.2643], ["O", 0.7151, 0.4545, 0.7697], ["O", 0.041, 0.2348, 0.4168], ["O", 0.1987, 0.1958, 0.8842], ["O", 0.048, 0.402, 0.1907], ["O", 0.8457, 0.803, 0.345], ["O", 0.2296, 0.7144, 0.8622], ["O", 0.3993, 0.1848, 0.7318], ["O", 0.0748, 0.7201, 0.5426], ["Ho", 0.4739, 0.6904, 0.2613], ["Ho", 0.7405, 0.9596, 0.6908], ["Ho", 0.4649, 0.1686, 0.5469], ["Ho", 0.6536, 0.7791, 0.0093], ["O", 0.025, 0.6436, 0.029], ["O", 0.269, 0.996, 0.1632], ["O", 0.3274, 0.5525, 0.2689], ["O", 0.8207, 0.0589, 0.363], ["O", 0.9176, 0.3469, 0.7036], ["O", 0.7029, 0.0746, 0.8457], ["Ho", 0.7431, 0.6686, 0.7363], ["Ho", 0.3986, 0.8026, 0.8128], ["O", 0.9411, 0.1886, 0.8901], ["Ho", 0.4678, 0.8763, 0.5176], ["O", 0.4572, 0.148, 0.0113], ["Ho", 0.95, 0.8615, 0.4954], ["Ho", 0.6909, 0.9218, 0.2894], ["O", 0.2897, 0.4413, 0.0113], ["O", 0.5945, 0.0811, 0.1995], ["O", 0.1071, 0.6795, 0.2638], ["O", 0.8476, 0.5252, 0.5268]]}, "structure_after_r2scan": {"lattice_angstrom": [[10.994, -0.076, 0.032], [-0.076, 11.439, -0.228], [0.032, -0.228, 11.445]], "sites_fractional": [["O", 0.5708, 0.6135, 0.0912], ["Ho", 0.8699, 0.0171, 0.9692], ["Ho", 0.9047, 0.5452, 0.9488], ["Ho", 0.4565, 0.9827, 0.1025], ["O", 0.6257, 0.5526, 0.5849], ["O", 0.3965, 0.4675, 0.8019], ["O", 0.0177, 0.1199, 0.1093], ["Ho", 0.1712, 0.0384, 0.9962], ["O", 0.1424, 0.4329, 0.7025], ["Ho", 0.2121, 0.5303, 0.862], ["O", 0.5441, 0.9306, 0.6897], ["Zr", 0.6035, 0.224, 0.0837], ["Ho", 0.6826, 0.2022, 0.3534], ["O", 0.7865, 0.4132, 0.0318], ["O", 0.0452, 0.4142, 0.9254], ["O", 0.3363, 0.8127, 0.3677], ["O", 0.3445, 0.2545, 0.4322], ["Ho", 0.5757, 0.5196, 0.9135], ["O", 0.5684, 0.3248, 0.9367], ["O", 0.0433, 0.8972, 0.0356], ["O", 0.5928, 0.7872, 0.3986], ["Ho", 0.2231, 0.6506, 0.4236], ["O", 0.9553, 0.6308, 0.7874], ["Ho", 0.2489, 0.9781, 0.3518], ["O", 0.7625, 0.1748, 0.0335], ["Ho", 0.9402, 0.4098, 0.357], ["Ho", 0.1667, 0.5391, 0.1523], ["O", 0.3183, 0.0156, 0.5374], ["O", 0.794, 0.7701, 0.5921], ["Ho", 0.4399, 0.4136, 0.3625], ["O", 0.5759, 0.5567, 0.3349], ["O", 0.3347, 0.4928, 0.5085], ["O", 0.3801, 0.7402, 0.6177], ["O", 0.096, 0.4803, 0.4551], ["Ho", 0.9391, 0.2935, 0.0709], ["Ho", 0.3669, 0.3011, 0.9005], ["Zr", 0.0517, 0.2872, 0.7946], ["O", 0.9007, 0.9969, 0.6023], ["O", 0.8139, 0.2973, 0.4708], ["Ho", 0.4455, 0.5681, 0.6469], ["O", 0.3265, 0.9772, 0.8587], ["O", 0.8263, 0.8533, 0.857], ["O", 0.1107, 0.1968, 0.6399], ["Ho", 0.1964, 0.3369, 0.5233], ["Ho", 0.0449, 0.796, 0.8724], ["Ho", 0.5165, 0.0624, 0.8284], ["Ho", 0.9845, 0.7949, 0.1863], ["O", 0.6429, 0.2366, 0.6734], ["O", 0.8555, 0.2555, 0.2457], ["Ho", 0.9281, 0.1718, 0.557], ["O", 0.5491, 0.6702, 0.799], ["O", 0.7415, 0.6366, 0.9291], ["O", 0.5757, 0.0498, 0.442], ["O", 0.5331, 0.9006, 0.9401], ["O", 0.0551, 0.9545, 0.3342], ["Ho", 0.7289, 0.6477, 0.4368], ["Ho", 0.2265, 0.061, 0.7167], ["Zr", 0.9716, 0.117, 0.2814], ["O", 0.8013, 0.8975, 0.1173], ["O", 0.5772, 0.3273, 0.475], ["O", 0.5849, 0.3317, 0.2258], ["O", 0.555, 0.842, 0.1719], ["O", 0.0819, 0.9744, 0.8251], ["Ho", 0.7501, 0.2647, 0.8385], ["Ho", 0.0215, 0.5658, 0.6172], ["Ho", 0.6856, 0.4927, 0.184], ["Zr", 0.7131, 0.3863, 0.5973], ["O", 0.8253, 0.5441, 0.2972], ["O", 0.7172, 0.4554, 0.7772], ["O", 0.0519, 0.2204, 0.4051], ["O", 0.1924, 0.2003, 0.878], ["O", 0.0457, 0.4054, 0.1933], ["O", 0.8421, 0.7941, 0.3388], ["O", 0.232, 0.7156, 0.8515], ["O", 0.3926, 0.1803, 0.7342], ["O", 0.0807, 0.7272, 0.5429], ["Ho", 0.4747, 0.6941, 0.2593], ["Ho", 0.7522, 0.9322, 0.7033], ["Ho", 0.475, 0.1764, 0.5541], ["Ho", 0.6688, 0.7908, 0.0126], ["O", 0.0321, 0.6545, 0.0417], ["O", 0.2755, 0.0026, 0.166], ["O", 0.326, 0.554, 0.2729], ["O", 0.8259, 0.0611, 0.3682], ["O", 0.8912, 0.3046, 0.6968], ["O", 0.7168, 0.0711, 0.834], ["Ho", 0.7497, 0.6441, 0.7316], ["Ho", 0.4048, 0.8057, 0.8035], ["O", 0.9361, 0.1961, 0.8932], ["Ho", 0.467, 0.8797, 0.5167], ["O", 0.4502, 0.1471, 0.0058], ["Ho", 0.9507, 0.8525, 0.4854], ["Ho", 0.6931, 0.9202, 0.2952], ["O", 0.2849, 0.4503, 0.0111], ["O", 0.5965, 0.0873, 0.1973], ["O", 0.1115, 0.6868, 0.2744], ["O", 0.8483, 0.5223, 0.5526]]}, "run_times": ["r²SCAN and HSE06 on the channel's crystal in our DFT code (8 atoms): 8 s on 16 vCPUs (Intel Xeon).", "melt, quench and vibrations of the glass with PET-MAD, 6 runs (97 atoms): 1,484 to 1,736 s each on 4 vCPUs (AMD EPYC).", "r²SCAN relaxation of the glass in our DFT code, 6 runs (97 atoms): 338 to 643 s each on 16 vCPUs (AMD EPYC, Intel Xeon).", "levels of the glass in our DFT code, once with HSE06 and twice with dielectric-dependent PBE0, 6 runs (97 atoms): 226 to 425 s each on 16 vCPUs (AMD EPYC, Intel Xeon).", "melt and quench of the insulator on the channel with PET-MAD, 10 runs (272 atoms): 671 to 1,407 s each on 16 vCPUs (AMD EPYC, Intel Xeon).", "r²SCAN relaxation of the stack in our DFT code, 10 runs (368 atoms): 283 to 632 s each on 16 vCPUs (AMD EPYC, Intel Xeon)."]}